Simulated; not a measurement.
{"formula": "Ca10V6O25", "space_group": "P-6", "property": "relaxed structure and formation energy", "method": {"name": "r²SCAN", "program": "dft", "known_error": "On oxides and halides in our tests, it missed measured formation enthalpies by 0.07 eV per atom and volumes by 1% on average. Its competing phases and elements may have used one too. Put on one zero, their energies agreed within 0.13 meV per atom in nine of ten, but about one magnetic run in fifty ended in another state."}, "notes": ["The hull is built from a list of measured and predicted phases of these elements, in the same method. Most of those were relaxed by a learned potential and then loosely by DFT, which in a few left the potential's cell as it was.", "In our tests the cohesive energies of 22 transition metals missed by 0.4 eV per atom on average, and a compound carries its elements' errors in proportion.", "A label such as Ca1 counts that element's sites, in the structure's order.", "The formation energy is relative to fcc Ca, bcc V and O₂ molecules.", "In our tests on thirteen oxides of pentavalent V, the gap in r²SCAN was from 13% narrower than the measured one to 30% wider, and more often wider."], "caution": "Some of these results are doubtful; see the notes after them.", "structure": {"cell": {"a": 9.944, "c": 6.86}, "sites": [["Ca", "2g", 0, 0, 0.2448], ["Ca", "2h", "1/3", "2/3", 0.2512], ["Ca", "3j", 0.4591, 0.1013, 0], ["Ca", "3k", 0.3834, 0.3233, 0.5], ["V", "3j", 0.0862, 0.72, 0], ["V", "3k", 0.0264, 0.3044, 0.5], ["O", "1e", "2/3", "1/3", 0], ["O", "3j", 0.0241, 0.8504, 0], ["O", "3j", 0.19, 0.4749, 0], ["O", "3k", 0.076, 0.8802, 0.5], ["O", "3k", 0.1582, 0.4981, 0.5], ["O", "6l", 0.0215, 0.6002, 0.1979], ["O", "6l", 0.3436, 0.097, 0.3069]], "relaxed_in": "r²SCAN", "before_relaxation": {"source": "a calculated one from the Materials Project", "space_group": "P3", "cell": {"a": 10.06, "c": 6.96}, "sites": [["Ca", "1a", 0, 0, 0], ["Ca", "1a", 0, 0, 0.4862], ["Ca", "1b", "1/3", "2/3", 0.0031], ["Ca", "1b", "1/3", "2/3", 0.5025], ["Ca", "3d", 0.3826, 0.324, 0.749], ["Ca", "3d", 0.4576, 0.1068, 0.2462], ["V", "3d", 0.0236, 0.3052, 0.7477], ["V", "3d", 0.0771, 0.713, 0.2498], ["O", "1c", "2/3", "1/3", 0.224], ["O", "3d", 0.0056, 0.8379, 0.2463], ["O", "3d", 0.0099, 0.5896, 0.4451], ["O", "3d", 0.0196, 0.594, 0.0492], ["O", "3d", 0.0778, 0.881, 0.734], ["O", "3d", 0.1569, 0.501, 0.7515], ["O", "3d", 0.1929, 0.4706, 0.2563], ["O", "3d", 0.3338, 0.0944, 0.9466], ["O", "3d", 0.3605, 0.1078, 0.5628]]}}, "values": {"formation_energy_eV_per_atom": -3.093, "energy_above_hull_meV_per_atom": 0, "cohesive_energy_eV_per_atom": 6.02, "band_gap_eV": 2.69, "gap_is_direct": false, "least_direct_gap_eV": 2.73, "density_g_per_cm3": 3.13, "volume_Å3_per_atom": 14.33, "magnetic_order": "none", "dimensions_of_bonding": 3, "is_polar": false, "nearest_neighbours_Å": {"V–O": 1.69, "Ca–O": 2.2}, "neighbours": {"Ca1": "9 O (3 at 2.33, 3 at 2.44 and 3 at 3.08 Å)", "Ca2": "9 O (3 at 2.42, 3 at 2.43 and 3 at 2.85 Å)", "Ca3": "6 O at 2.20 to 2.52 Å", "Ca4": "6 O (5 at 2.26 to 2.47 and 1 at 2.94 Å) [1 more O at 3.45 Å]", "V1 and V2": "4 O at 1.69 to 1.74 Å [VO₄ tetrahedron, angles 102 to 114°]", "O1": "3 Ca at 2.20 Å", "O2": "1 V at 1.69 Å and 2 Ca at 2.33 Å", "O3 and O4": "1 V at 1.71 to 1.74 Å and 3 Ca at 2.27 to 2.52 Å", "O5, O6 and O7": "1 V at 1.70 to 1.71 Å and 3 Ca (2 at 2.26 to 2.49 and 1 at 2.85 to 3.08 Å)"}, "shortest_distances_of_other_pairs_Å": {"Ca–V": 3.09, "Ca–Ca": 3.36}, "lowest_mixture_of_other_formulas": [{"formula": "Ca3V2O8", "space_group": "R-3m", "share_of_atoms": 0.951, "formation_energy_eV_per_atom": -3.075, "structure_is_from": "the Materials Project"}, {"formula": "CaO", "space_group": "Fm-3m", "share_of_atoms": 0.049, "formation_energy_eV_per_atom": -3.219, "structure_is_from": "the Materials Project"}], "energy_above_that_mixture_meV_per_atom": -11}, "notes_on_the_results": {"notes": ["DFT reaches this structure both by itself and after a learned potential has taken the relaxation's first steps. No distortion of lower symmetry was looked for, except any that an order of spins or orbitals brings, so the crystal may be unstable against one.", "The crystal's relaxation began in space group P3 with 41 atoms in the primitive cell, and ended within 0.03 Å of the higher symmetry of space group P-6.", "Through its 6 to 9 O, each Ca shares faces with 0 to 2 Ca, edges with 2 to 6 Ca and 1 to 3 V, and corners with 0 to 8 Ca and 3 to 4 V. Through its 4 O, V1 shares edges with 3 Ca, and corners with 5 Ca. Through its 4 O, V2 shares edges with 3 Ca, and corners with 6 Ca.", "Learned potentials relaxed some other structures of this formula and put them higher, and DFT didn't calculate them, so one may still be lower.", "No moments survive from a start with parallel spins.", "The band gap is indirect, from M to A. The least direct gap lies at a point near k = (0.01, 0, 0.17). Here k is in the reciprocal axes of the conventional cell."]}, "run_times": {"relaxation_and_ground_state": ["The learned potential PET-OMat, first guess at the structure, which DFT may not use (41 atoms): 14 s on 4 vCPUs (AMD EPYC).", "r²SCAN single point, 2 runs (41 atoms, 18 k-points, spin-polarised): 77 s to 3.4 min each on 4 vCPUs.", "r²SCAN relaxation, 3 runs (41 atoms): from 24 s (12 k-points, 6 steps) to 95 s (18 k-points, 8 steps) on 4 vCPUs, summing to 2.9 min.", "r²SCAN single point with band energies, 2 runs (41 atoms, 18 k-points): 87 s (bands at 21 k-points) and 2.5 min (bands at 19 k-points) on 4 vCPUs (Intel Xeon).", "r²SCAN single point with band energies (41 atoms, 18 k-points, bands at 32 k-points): 4 s on one H100 GPU.", "Together these used 47 vCPU-minutes and 4 s of an H100."]}}